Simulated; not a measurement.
{"formula": "Zn2SiO5", "space_group": "Imm2", "property": "surface energy and band edges", "of": {"face": "(1 1 0)", "terminations": ["half a plane of O, with ZnO at 0.79 Å beneath it as cut", "half a plane of O, with ZnO at 0.79 Å beneath it as cut"]}, "method": {"name": "r²SCAN on a slab, with HSE06 for the band edges that are marked so", "program": "dft", "known_error": "In our tests on ten faces, ionisation energies were on average 0.4 eV off in HSE06 and 0.8 in r²SCAN, and up to 1.1 and 1.7 too low (MgO), and seven faces' affinities 0.3 and 0.4 eV off on average, and up to 0.9 and 1.2; the surface energy is untested."}, "notes": ["The band edges given are the crystal's own.", "Broken O–O bonds may be left dangling, and a face that rebonds can have a far lower energy and other band edges.", "The surface stress is rough: in our test on one face of a metal, it went from 0.8 to 1.9 N/m with the mesh and the thickness.", "The cut leaves half of one plane on each side, and a face that ends in a whole plane can have very different values.", "The cut breaks 5.8 Zn–O (1.94 Å) and 2.9 O–O (1.45 Å) bonds per nm², for the two new faces together.", "The slab's two sides end in the same planes, but their atoms may lie differently, so its energy and stress are their means, and any pair of numbers has one for each.", "The slab is bare and stoichiometric. A learned potential (PET-OMat) chose its cut and starting positions, from which r²SCAN relaxed it, with its middle held. A reconstruction may have been missed.", "The remaining notes are on the crystal's structure and ground state.", "The gap in r²SCAN is typically 20 to 30% too narrow, by our tests."], "caution": "Some of these results are doubtful; see the notes after them.", "structure": {"cell": {"a": 7.686, "b": 11.125, "c": 5.078}, "sites": [["Zn", "8e", 0.2222, 0.1541, 0], ["Si", "4d", 0, 0.1376, 0.488], ["O", "2a", 0, 0, 0.3782], ["O", "2b", 0, 0.5, 0.629], ["O", "4c", 0.3471, 0, 0.9613], ["O", "4d", 0, 0.1431, 0.8072], ["O", "8e", 0.1733, 0.1996, 0.3665]], "relaxed_in": "r²SCAN", "starting_structure": "a calculated one from the Alexandria database", "slab": {"atoms": 96, "thickness_A": 19.0, "surface_cell": {"a": 7.22, "b": 10.16, "gamma": 110.6}}}, "values": {"mean_surface_energy_J_per_m2": 1.05, "ionisation_energy_eV": [7.07, 7.15], "electron_affinity_eV": [4.15, 4.22], "ionisation_energy_hse06_eV": [7.66, 7.69], "electron_affinity_hse06_eV": [3.26, 3.29], "work_function_eV": [6.98, 7.06], "mean_tensile_surface_stress_averaged_over_directions_N_per_m": -0.3, "outer_atoms_move_out_from_slab_middle_A": [{"O": -0.62}, {"O": -0.09}]}, "ground_state": {"method": "r²SCAN", "program": "dft", "energy_above_hull_meV_per_atom": 115, "magnetic_order": "none"}, "notes_on_the_results": {"notes": ["Relaxing moves O atoms by up to 2.3 Å, so the values are of a face that has rearranged, and may no longer end as it was cut.", "The slab has next to no gap, because its faces have states of their own or charge passes between them. Moments or a larger reconstruction could open a gap and lower the energy.", "HSE06 was run on a mesh that is coarse for a slab with no gap, so its band edges are less sure.", "HSE06 changes the step in potential across the face by 0.5 eV, far more than usual, so its band edges are less sure.", "Another cut of this face gives 1.1 J/m², as the mean of its two sides.", "Another cut of this face gives 1.07 J/m²."]}, "run_times": {"this_property": ["The learned potential PET-OMat, first guess at the structure, which DFT may not use (16 atoms): 8 s on 4 vCPUs (Intel Xeon).", "The learned potential PET-OMat, screening and relaxations of candidate slabs, 4 runs (at most 128 atoms): from 68 s (1 face) to 13 min (12 faces) on 16 vCPUs, summing to 20 min.", "r²SCAN single point, 16 runs: from 16 s (48 atoms, 12 k-points, cell with vacuum) to 5.5 min (96 atoms, 48 k-points, cell with vacuum) on 16 vCPUs, summing to 28 min.", "r²SCAN single point, 8 runs: from 10 s (32 atoms, 6 k-points, cell with vacuum) to 53 s (48 atoms, 8 k-points, cell with vacuum) on 4 vCPUs (AMD EPYC), summing to 3.7 min.", "r²SCAN single point, 3 runs: from 9 s (16 atoms, 54 k-points) to 4.3 min (64 atoms, 44 k-points, cell with vacuum) on 4 vCPUs (AMD EPYC), summing to 4.7 min.", "r²SCAN single point (32 atoms, 484 k-points): 5 s on one H100 GPU.", "r²SCAN relaxation in a fixed cell, 11 runs (cell with vacuum): from 17 s (32 atoms, 12 k-points, 6 steps) to 5.0 min (96 atoms, 20 k-points, 8 steps) on 16 vCPUs, summing to 17 min.", "r²SCAN single point with band energies, 5 runs (cell with vacuum): from 34 s (48 atoms, 12 k-points, bands at 22 k-points) to 6.5 min (96 atoms, 44 k-points, bands at 18 k-points) on 16 vCPUs, summing to 17 min.", "r²SCAN single point with band energies (16 atoms, 45 k-points, bands at 1 k-point): 9 s on 4 vCPUs (AMD EPYC).", "HSE06 single point with band energies (16 atoms, 45 k-points, bands at 1 k-point): 19 s on 16 vCPUs (AMD EPYC).", "HSE06 single point, 5 runs (cell with vacuum): from 54 s (32 atoms, 6 k-points) to 3.9 min (64 atoms, 8 k-points) on 16 vCPUs, summing to 11 min.", "r²SCAN relaxation in a fixed cell (64 atoms, 8 k-points, cell with vacuum, 7 steps): 2.5 min on 4 vCPUs (AMD EPYC 9R45).", "r²SCAN relaxation in a fixed cell (64 atoms, 24 k-points, cell with vacuum, 5 steps): 62 s on 16 vCPUs (AMD EPYC).", "Together these used 26 vCPU-hours and 5 s of an H100.", "These runs were for 6 cuts of its faces together."]}}